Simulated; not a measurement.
{"guest": "Cl", "face": "MnP-type RhSi(011)", "about": "Cl in place of Si, from the face inwards. That bears on whether it gathers at the face of a growing film of RhSi, or is buried in it. The face was cut from the crystal with a = 5.57, b = 3.11, c = 6.39 Å, with Si outermost.", "method": "Plane-wave PAW DFT in VASP 6.6.1, with its usual datasets at 450 eV. rev-vdW-DF2 made the structures, from the proposals of the learned potential PET-MAD. RPBE, BEEF-vdW and r²SCAN+rVV10 are single points on those, with all lengths scaled to each one's own lattice. The face is an ideal one, in a small cell with no other defect, and energies are electronic unless they say otherwise. The slab is Rh32Si32, 9.8 Å thick with its lowest 20 atoms held, in a cell of 0.79 nm² by 23.6 Å. Its k-mesh is 3×3 for structures and 4×4 shifted for energies, which are extrapolated from a Gaussian smearing of 0.2 eV, and have a dipole correction. The slab's runs have no spin, and each state was tested for a magnet from one start in rev-vdW-DF2. Against rev-vdW-DF2's, lengths are +0.8% in RPBE, +0.5% in BEEF-vdW, -0.5% in r²SCAN+rVV10. The guest is counted from HCl less ½ H2, in the gas, and the atom that it replaces from solid Si, which needn't be in equilibrium with this compound.", "search": "One Si atom was replaced in each of 4 of its planes. At each site, PET-MAD relaxed 32 starts up to 1.5 Å off the site, and DFT the lowest one or two that stayed within 2.4 Å of it and left the other atoms on theirs. Any structure in which whole planes of the film had slid was set aside, even if lower, since these values are for the unfaulted film. The guest may be lower between the atoms, on top of the face, or where a neighbour has filled the site, none of which is sought here, and nor is any barrier.", "known_errors": ["Our check against measurements, mostly quoted ones, had only lone atoms in pure metals, with no halogen and only two on a lattice site. It added the interstitials' zero-point energies. For the deepest H's energy against the enthalpy of solution in the bulk, in 14 cases (H), rev-vdW-DF2 was off by a mean 0.11 eV (24% of their mean size), and by 21% in the changes between them, which met our mark. The first figure is 42% in RPBE, 52% in BEEF-vdW and 23% in r²SCAN+rVV10. For the face's state against the deepest, beside the enthalpy of segregation, in 15 cases (C, S, Si and H), rev-vdW-DF2 was off by a mean 0.29 eV (23% of their mean size), and by 56% in the changes between them, which missed our mark. The first figure is 25% in RPBE, 25% in BEEF-vdW and 30% in r²SCAN+rVV10. Those on a lattice site were off by 0.70 eV (50%) and 0.75 eV (79%), against measurements that we had marked beforehand as weak.", "In random samples, the differences between a case's states and tops moved by a mean 0.01 eV (1% of their mean size) and at most 0.10 eV, in 174 cases, with two more k-points each way in rev-vdW-DF2. Lone atoms' formation energies then moved by a mean 0.01 eV (1% of their mean size) and at most 0.14 eV, in 171 cases. The Bader charges' grid wasn't tested.", "Our DFT code, a second code with its own datasets, differed on the energies between states and tops by a mean 0.02 eV (1% of their mean size) and at most 0.14 eV, in 122 cases, and in r²SCAN+rVV10 by a mean 0.02 eV (1% of their mean size) and at most 0.15 eV, in 122 cases. It didn't repeat the formation energies.", "On lattice sites, a larger slab moved those differences in rev-vdW-DF2 by a mean 0.11 eV (13% of their mean size) and at most 0.53 eV, in 18 cases, and the formation energies by a mean 0.09 eV (5% of their mean size) and at most 0.59 eV, in 20 cases.", "Between the atoms, a larger slab moved those differences in rev-vdW-DF2 by a mean 0.08 eV (4% of their mean size) and at most 0.37 eV, in 9 cases, and the formation energies by a mean 0.05 eV (4% of their mean size) and at most 0.20 eV, in 9 cases.", "With three times the starts, on the same potential, 1 of 119 states and 1 of 15 tops were new or over 0.05 eV lower."], "sites": [{"site_under_the_outermost_atoms_Å": 0.0, "the_guest_lies": "beside or over the vacancy, rather than in it", "formation_energy_eV": {"rev-vdW-DF2": 0.93, "RPBE": 1.29, "BEEF-vdW": 0.9, "r²SCAN+rVV10": 0.94, "range": "0.39 eV, 38% of their mean size", "signs": "agree"}, "energy_over_that_at_4.2_Å_eV": {"rev-vdW-DF2": -2.41, "RPBE": -2.68, "BEEF-vdW": -2.67, "r²SCAN+rVV10": -2.62, "range": "0.27 eV, 10% of their mean size", "signs": "agree"}, "in_rev-vdW-DF2": {"move_off_the_site_Å": 1.68, "height_over_the_clean_face's_outermost_atoms_Å": 1.1, "nearest_neighbours_Å": {"Rh": [2.39, 2.46]}, "bader_charge_e": -0.44, "largest_move_of_a_film_atom_Å": 0.2, "it_and_its_neighbours_Å": "Cl 0.00 0.00 1.10; Rh -0.81 1.17 -0.82; Rh 1.69 -0.68 -0.55"}}, {"site_under_the_outermost_atoms_Å": 1.4, "the_guest_lies": "in the site", "formation_energy_eV": {"rev-vdW-DF2": 3.01, "RPBE": 3.65, "BEEF-vdW": 3.2, "r²SCAN+rVV10": 3.25, "range": "0.64 eV, 20% of their mean size", "signs": "agree"}, "energy_over_that_at_4.2_Å_eV": {"rev-vdW-DF2": -0.33, "RPBE": -0.32, "BEEF-vdW": -0.36, "r²SCAN+rVV10": -0.31, "range": "0.05 eV, 15% of their mean size", "signs": "agree"}, "in_rev-vdW-DF2": {"move_off_the_site_Å": 0.26, "height_over_the_clean_face's_outermost_atoms_Å": -1.17, "nearest_neighbours_Å": {"Rh": [2.37, 2.41, 2.49, 2.54, 2.73, 2.81], "Si": [2.73]}, "bader_charge_e": -0.45, "largest_move_of_a_film_atom_Å": 0.29, "it_and_its_neighbours_Å": "Cl 0.00 0.00 -1.17; Rh -2.25 -0.43 -0.58; Rh 0.25 -2.25 -0.34; Rh -0.91 2.22 -0.50; Rh 2.45 -0.28 -0.58; Si 1.41 1.85 0.25; Rh -1.04 -1.20 -3.39; Rh 1.18 0.68 -3.62"}}, {"site_under_the_outermost_atoms_Å": 2.6, "the_guest_lies": "in the site", "formation_energy_eV": {"rev-vdW-DF2": 3.93, "RPBE": 4.57, "BEEF-vdW": 4.13, "r²SCAN+rVV10": 4.26, "range": "0.64 eV, 15% of their mean size", "signs": "agree"}, "energy_over_that_at_4.2_Å_eV": {"rev-vdW-DF2": 0.6, "RPBE": 0.59, "BEEF-vdW": 0.56, "r²SCAN+rVV10": 0.7, "range": "0.14 eV, 23% of their mean size", "signs": "agree"}, "in_rev-vdW-DF2": {"move_off_the_site_Å": 0.1, "height_over_the_clean_face's_outermost_atoms_Å": -2.54, "nearest_neighbours_Å": {"Rh": [2.42, 2.53, 2.54, 2.57, 2.57, 2.83], "Si": [2.81]}, "bader_charge_e": -0.4, "largest_move_of_a_film_atom_Å": 0.54, "it_and_its_neighbours_Å": "Cl 0.00 0.00 -2.54; Rh 0.15 -2.30 -3.28; Rh -2.29 -0.33 -3.56; Rh 2.33 -0.41 -3.46; Rh -0.90 -1.33 -0.54; Rh -0.98 2.24 -3.35; Si 1.37 1.75 -4.26; Rh 0.40 1.22 -0.02"}}, {"site_under_the_outermost_atoms_Å": 4.2, "the_guest_lies": "in the site", "formation_energy_eV": {"rev-vdW-DF2": 3.34, "RPBE": 3.97, "BEEF-vdW": 3.57, "r²SCAN+rVV10": 3.56, "range": "0.63 eV, 17% of their mean size", "signs": "agree"}, "in_rev-vdW-DF2": {"move_off_the_site_Å": 0.21, "height_over_the_clean_face's_outermost_atoms_Å": -4.17, "nearest_neighbours_Å": {"Rh": [2.45, 2.55, 2.57, 2.58, 2.58, 2.58], "Si": [2.87, 2.93]}, "bader_charge_e": -0.43, "largest_move_of_a_film_atom_Å": 0.38, "it_and_its_neighbours_Å": "Cl 0.00 0.00 -4.17; Rh -0.19 2.32 -3.40; Rh -2.34 0.41 -3.24; Rh 2.31 0.30 -3.09; Rh -0.32 -1.25 -6.40; Rh 0.97 -2.25 -3.35; Rh 1.00 1.31 -6.15; Si -1.40 -1.79 -2.41; Si -2.56 -0.82 -5.33"}}], "doubts": ["Some of these results are doubtful; see the notes after them."], "notes_on_the_results": {"doubts": ["The state at 0.0 Å isn't the lowest that was found. A structure with the guest over 2.4 Å from the site lies 0.07 eV lower, in rev-vdW-DF2 on the structures' mesh, and such structures weren't sought for themselves.", "The state at 1.4 Å isn't the lowest that was found. A structure with the guest over 2.4 Å from the site lies 1.28 eV lower, in rev-vdW-DF2 on the structures' mesh, and such structures weren't sought for themselves."]}, "run_times": ["rev-vdW-DF2 single points on a crystal at several volumes in VASP, 2 runs (2 to 8 atoms): 395 to 872 s each on 16 vCPUs (AMD EPYC).", "RPBE single points on a crystal at several volumes in VASP, 2 runs (2 to 8 atoms): 23 to 295 s each on 16 vCPUs (AMD EPYC).", "BEEF-vdW single points on a crystal at several volumes in VASP, 2 runs (2 to 8 atoms): 395 to 846 s each on 16 vCPUs (AMD EPYC).", "r²SCAN+rVV10 single points on a crystal at several volumes in VASP, 2 runs (2 to 8 atoms): 367 to 819 s each on 16 vCPUs (AMD EPYC).", "a search with the learned potential PET-MAD, 5 runs (64 atoms): 43 to 84 s each on 16 vCPUs (AMD EPYC, Intel Xeon).", "rev-vdW-DF2 relaxation of a slab in VASP, with the learned potential PET-MAD choosing the steps, 9 runs (64 atoms): 704 to 1,743 s each on 16 vCPUs (AMD EPYC, Intel Xeon).", "rev-vdW-DF2 single point on a slab in VASP, with Bader's charges by critic2, 5 runs (64 atoms): 515 to 1,147 s each on 16 vCPUs (AMD EPYC).", "RPBE, BEEF-vdW and r²SCAN+rVV10 single points on a slab in VASP, 5 runs (64 atoms): 2,104 to 4,151 s each on 16 vCPUs (AMD EPYC, Intel Xeon).", "rev-vdW-DF2 test for spin in VASP, 5 runs (64 atoms): 1,634 to 7,756 s each on 16 vCPUs (AMD EPYC, Intel Xeon).", "rev-vdW-DF2 relaxation of a molecule, and its single points in four functionals, in VASP, 2 runs (2 atoms): 132 to 182 s each on 16 vCPUs (AMD EPYC)."]}